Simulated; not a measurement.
{"formula": "RaCdP2O7", "space_group": "P-1", "property": "relaxed structure and formation energy", "method": {"name": "r²SCAN", "program": "dft", "known_error": "On oxides and halides in our tests, it missed measured formation enthalpies by 0.07 eV per atom and volumes by 1% on average."}, "notes": ["A learned potential took the relaxation's first steps, and DFT finished it. No distortion of lower symmetry was looked for, except any that an order of spins or orbitals brings, so the crystal may be unstable against one.", "The values with spin–orbit coupling rest on a further run, with no atom moved. All the others leave it out.", "The hull is built from a list of measured and predicted phases of these elements, in the same method. Most of those were relaxed by a learned potential and then loosely by DFT, which in a few left the potential's cell as it was.", "A label such as P1 counts that element's sites, in the structure's order.", "The formation energy is relative to bcc Ra, hcp Cd, black P (measured enthalpies usually start from red P or else from white P, which lies higher) and O₂ molecules.", "Our list of phases has no other structure of this formula, so none was compared.", "Nearly all the compounds of Ra from which the hull is built are copies of like elements' compounds, so a missing competing phase is likelier than usual.", "Radium has no stable isotope, so this crystal is radioactive.", "The gap in r²SCAN is typically 20 to 30% too narrow, by our tests."], "structure": {"cell": {"a": 5.691, "b": 7.151, "c": 7.782, "alpha": 78.83, "beta": 89.73, "gamma": 87.09}, "sites": [["Ra", "2i", 0.2336, 0.2344, 0.4335], ["Cd", "2i", 0.2137, 0.3499, 0.9012], ["P", "2i", 0.2792, 0.8319, 0.9098], ["P", "2i", 0.2789, 0.7308, 0.295], ["O", "2i", 0.0616, 0.6107, 0.3083], ["O", "2i", 0.0909, 0.6861, 0.8982], ["O", "2i", 0.2303, 0.0244, 0.7948], ["O", "2i", 0.2671, 0.8729, 0.1079], ["O", "2i", 0.2742, 0.8527, 0.4336], ["O", "2i", 0.477, 0.2596, 0.1121], ["O", "2i", 0.4965, 0.3968, 0.6962]], "relaxed_in": "r²SCAN", "before_relaxation": {"source": "a guess, made by putting other elements into another crystal's structure, with its cell estimated from like compounds, by learned potentials and a fit to DFT's volumes", "space_group": "P-1", "cell": {"a": 5.714, "b": 7.145, "c": 7.751, "alpha": 78.57, "beta": 89.68, "gamma": 86.43}, "sites": [["Ra", "2i", 0.2309, 0.2312, 0.4266], ["Cd", "2i", 0.2129, 0.3504, 0.8982], ["P", "2i", 0.2782, 0.8309, 0.9111], ["P", "2i", 0.281, 0.7276, 0.2987], ["O", "2i", 0.0638, 0.6097, 0.3119], ["O", "2i", 0.0897, 0.6864, 0.9011], ["O", "2i", 0.2293, 0.0237, 0.7933], ["O", "2i", 0.2671, 0.8731, 0.1104], ["O", "2i", 0.2778, 0.847, 0.44], ["O", "2i", 0.4785, 0.2631, 0.1096], ["O", "2i", 0.4944, 0.4012, 0.6948]]}}, "values": {"formation_energy_eV_per_atom": -2.564, "energy_above_hull_meV_per_atom": 0, "cohesive_energy_eV_per_atom": 5.22, "band_gap_eV": 4.39, "gap_is_direct": false, "least_direct_gap_eV": 4.44, "density_g_per_cm3": 5.48, "volume_Å3_per_atom": 14.1, "magnetic_order": "none", "formation_energy_with_spin_orbit_eV_per_atom": -2.563, "band_gap_with_spin_orbit_eV": 4.39, "least_direct_gap_with_spin_orbit_eV": 4.44, "dimensions_of_bonding": 3, "is_polar": false, "nearest_neighbours_Å": {"P–O": 1.5, "Cd–O": 2.21, "Ra–O": 2.73}, "neighbours": {"Ra": "10 O at 2.73 to 3.12 Å", "Cd": "6 O at 2.21 to 2.61 Å [CdO₆ octahedron, uneven bonds, angles 76 to 108°]", "P1 and P2": "4 O at 1.50 to 1.62 Å", "O1 and O7": "1 P at 1.53 Å, 1 Cd at 2.23 to 2.25 Å (P–O–Cd 123°) and 2 Ra at 2.81 to 3.11 Å", "O2": "1 P at 1.55 Å, 2 Cd at 2.32 and 2.47 Å and 1 Ra at 3.12 Å", "O3": "1 P at 1.50 Å, 1 Cd at 2.61 Å and 1 Ra at 2.92 Å", "O4": "2 P at 1.61 and 1.62 Å (131° apart)", "O5": "1 P at 1.51 Å and 3 Ra (1 at 2.73, 1 at 2.98 and 1 at 3.12 Å)", "O6": "1 P at 1.53 Å, 1 Cd at 2.21 Å (P–O–Cd 125°) and 1 Ra at 2.83 Å"}, "shortest_distances_of_other_pairs_Å": {"Cd–Cd": 3.69, "Ra–Cd": 3.88}, "lowest_mixture_of_other_formulas": [{"formula": "Cd2P2O7", "space_group": "P-1", "share_of_atoms": 0.5, "formation_energy_eV_per_atom": -2.128, "structure_is_from": "the Materials Project"}, {"formula": "Ra2P2O7", "space_group": "Pnma", "share_of_atoms": 0.5, "formation_energy_eV_per_atom": -2.963, "structure_is_by_analogy": true}], "energy_above_that_mixture_meV_per_atom": -19}, "notes_on_the_results": {"notes": ["Through its 10 O, Ra shares a face with 1 Cd, edges with 4 Ra, 2 Cd and 3 P, and corners with 2 Ra, 1 Cd and 4 P. Through its 6 O, Cd shares a face with 1 Ra, edges with 2 Ra and 1 Cd, and corners with 1 Ra and 6 P. Through its 4 O, P1 shares corners with 3 Ra, 4 Cd and 1 P (P–O–P 131°). Through its 4 O, P2 shares edges with 3 Ra, and corners with 1 Ra, 2 Cd and 1 P (P–O–P 131°).", "The relaxed crystal is itself among the listed phases, one built by analogy with a form of BaCdP₂O₇.", "No moments survive from a start with parallel spins.", "The band gap is indirect, from a point near k = (0.11, −0.36, 0.1) to Γ. The least direct gap lies at Γ. Here k is in the reciprocal axes of the conventional cell."]}, "run_times": {"relaxation_and_ground_state": ["The learned potential PET-MAD, first guess at the structure, which DFT may not use (22 atoms): 16 s on 4 vCPUs (AMD EPYC).", "r²SCAN single point, 2 runs (22 atoms): 31 s (36 k-points, spin-polarised) and 46 s (144 k-points) on 16 vCPUs (Intel Xeon).", "r²SCAN single point (22 atoms, 24 k-points): 30 s on 4 vCPUs (Intel Xeon).", "r²SCAN relaxation (22 atoms, 36 k-points, 9 steps): 39 s on 16 vCPUs (AMD EPYC).", "r²SCAN single point with band energies, 2 runs (22 atoms, 36 k-points): 23 s (bands at 22 k-points) and 44 s (bands at 129 k-points) on 16 vCPUs (Intel Xeon).", "r²SCAN+SOC single point with band energies (22 atoms, 24 k-points, bands at 13 k-points): 2.3 min on 16 vCPUs (Intel Xeon).", "Together these used 89 vCPU-minutes."]}}